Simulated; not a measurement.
{"formula": "K2PaNbO6", "space_group": "P4mm", "property": "band gap", "method": {"name": "HSE06, without phonons or spin–orbit coupling, but for the values that name the coupling", "program": "dft", "known_error": "In our three tests on gaps that end in an empty f level, HSE06 without spin–orbit coupling lay 0 to 1.1 eV above the measured optical gap."}, "notes": ["The change that spin–orbit coupling makes to the gap is from HSE06 made self-consistent with it.", "The remaining notes are on the crystal's structure and ground state.", "Few compounds of Pa have been made, so a missing competing phase is likelier than usual."], "structure": {"cell": {"a": 5.865, "c": 4.332}, "sites": [["K", "2c", 0.5, 0, 0], ["Pa", "1a", 0, 0, 0.4778], ["Nb", "1b", 0.5, 0.5, 0.5361], ["O", "1a", 0, 0, 0.9765], ["O", "1b", 0.5, 0.5, 0.9537], ["O", "4d", 0.2623, 0.2623, 0.4689]], "relaxed_in": "r²SCAN", "starting_structure": "a calculated one from the Alexandria database"}, "values": {"band_gap_eV": 4.35, "gap_type": "indirect, but nearly direct", "valence_top_at": "Z", "conduction_bottom_at": "Γ", "least_direct_gap_eV": 4.37, "least_direct_gap_at": "Γ", "band_gap_with_spin_orbit_eV": 4.24, "gap_type_with_spin_orbit": "indirect", "least_direct_gap_with_spin_orbit_eV": 4.37}, "ground_state": {"method": "r²SCAN", "program": "dft", "energy_above_hull_meV_per_atom": 9, "band_gap_eV": 3.41, "band_gap_with_spin_orbit_eV": 3.23, "magnetic_order": "none"}, "run_times": {"this_property": ["HSE06 single point with band energies, 2 runs (10 atoms): 10 s (36 k-points, bands at 2 k-points) and 64 s (54 k-points, bands at 5 k-points) on 16 vCPUs.", "HSE06+SOC single point with band energies (10 atoms, 36 k-points, bands at 2 k-points): 2.6 min on 16 vCPUs (Intel Xeon).", "Together these used 61 vCPU-minutes."]}}